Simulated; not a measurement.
{"material": "amorphous Mg₀.₈Y₀.₂O₁.₁ on 4H-SiC", "family": "amorphous insulators on GaN and silicon carbide", "design": {"channel": "4H-SiC", "host": "Mg", "guest": "Y", "share": 0.2, "nitrogen": 0}, "what": "one periodic stack of amorphous Mg₀.₈Y₀.₂O₁.₁ and 4H-SiC(0001), with two interfaces", "formula": "Mg40Y10C120H24O67Si120", "method": "Quenched from the melt with the learned potential PET-MAD, and partly relaxed in r²SCAN with the channel's inner planes held. The barriers use this stack's line-up, HSE06 edges for the channel, and dielectric-dependent PBE0 edges for the vibrating glass. The channel is two mirrored halves, whose backs are capped with hydrogen and face each other across a gap.", "check_against_measurements": {"summary": "Barriers for holes were compared with 18 photoemission values from three groups, mostly of simple oxides on GaN. A change of insulator within one group's values was 0.63 eV off, against 1.03 eV for predicting no change, but among the metal oxides alone it was hardly better than predicting no change. Barriers for electrons failed the same check (1.6 eV off, no better than no change), and oxynitrides, the interface's own dipole and the other properties are unchecked.", "properties": {"barrier for holes": {"bar": "missed, with an error in a change of 0.63 eV, where 0.5 was allowed and predicting no change gives 1.03", "least_change_taken_as_resolved": "0.65 eV"}}, "failed": {"barrier for electrons": "an error in a change of 1.63 eV, against a bar of 0.50 and 1.60 for predicting no change"}}, "known_limit": "Against 12 measured cases on GaN and SiC, ten of this method's conduction edges were within about 0.8 eV, as often high as low. MgO's was about 3 eV too low, and that of an oxide of Al and Ti 1.5 eV too high. So a change in the barrier for electrons between insulators was no better than predicting none.", "caveats": ["By our own rule, a cell is partly crystallised if its cations' strongest Bragg peak is over half a perfect crystal's. Glassy ones have 0.15 to 0.4 of it, and some lie between.", "The hybrid's gaps of these glasses can miss those of real films by about 2 eV either way. Silica's is 9.9 eV against a measured 8.9 (Afanas'ev and Stesmans, 2000), and MgO's barriers on GaN are 2.3 eV for holes and 0.1 for electrons, against a measured 1.2 and 2.8 (Supardan and colleagues, 2019)."], "why_null": "On GaN, this method put the conduction edge about 3 eV too low for MgO, and 1.5 eV too high for an oxide of Al and Ti, so it gives no barrier for electrons for insulators like those.", "quench_ps": 13.8, "partly_crystallised": false, "strongest_bragg_peak_of_the_cations": 0.207, "barriers_ev": {"electrons": null, "holes": 2.364}, "r2scan_gap_at_one_k_point_ev": 0.935, "largest_force_left_ev_angstrom": 0.101, "structure_from_learned_potential": {"lattice_angstrom": [[9.228, 5.328, 0.0], [-9.228, 5.328, 0.0], [0.0, 0.0, 45.536]], "sites_fractional": [["Si", 0.0052, 0.5053, 0.6004], ["Si", 0.1709, 0.8355, 0.6028], ["Si", 0.9984, 0.9979, 0.6034], ["Si", 0.1698, 0.3349, 0.604], ["Si", 0.3388, 0.668, 0.6026], ["Si", 0.3338, 0.1658, 0.6032], ["Si", 0.5053, 0.5007, 0.6026], ["Si", 0.6677, 0.8368, 0.6007], ["Si", 0.5032, 0.0037, 0.6023], ["Si", 0.6688, 0.3348, 0.6021], ["Si", 0.8372, 0.6692, 0.6007], ["Si", 0.8357, 0.1676, 0.6014], ["C", 0.1723, 0.67, 0.5881], ["C", 0.3356, 0.002, 0.5886], ["C", 0.1672, 0.1673, 0.5899], ["C", 0.3364, 0.5, 0.5893], ["C", 0.5002, 0.8357, 0.588], ["C", 0.5011, 0.3325, 0.5886], ["C", 0.6687, 0.6682, 0.5879], ["C", 0.836, 0.0016, 0.5877], ["C", 0.6688, 0.1687, 0.5881], ["C", 0.8353, 0.5005, 0.5878], ["C", 0.0044, 0.8356, 0.5883], ["C", 0.0048, 0.3362, 0.5886], ["Si", 0.168, 0.6676, 0.5466], ["Si", 0.3336, 0.0004, 0.5469], ["Si", 0.1666, 0.1669, 0.5474], ["Si", 0.3335, 0.4997, 0.5471], ["Si", 0.4995, 0.8337, 0.5465], ["Si", 0.4998, 0.3328, 0.5469], ["Si", 0.6667, 0.6667, 0.5465], ["Si", 0.8341, 0.0003, 0.5465], ["Si", 0.6667, 0.1669, 0.5466], ["Si", 0.8333, 0.4997, 0.5463], ["Si", 0.001, 0.8342, 0.5468], ["Si", 0.0012, 0.3337, 0.5467], ["C", 0.1667, 0.5, 0.5328], ["C", 0.3333, 0.8333, 0.5328], ["C", 0.1667, 1.0, 0.5328], ["C", 0.3333, 0.3333, 0.5328], ["C", 0.5, 0.6667, 0.5328], ["C", 0.5, 0.1667, 0.5328], ["C", 0.6667, 0.5, 0.5328], ["C", 0.8333, 0.8333, 0.5328], ["C", 0.6667, 1.0, 0.5328], ["C", 0.8333, 0.3333, 0.5328], ["C", 0.0, 0.6667, 0.5328], ["C", 0.0, 0.1667, 0.5328], ["Si", 0.1667, 0.5, 0.4912], ["Si", 0.3333, 0.8333, 0.4912], ["Si", 0.1667, 1.0, 0.4912], ["Si", 0.3333, 0.3333, 0.4912], ["Si", 0.5, 0.6667, 0.4912], ["Si", 0.5, 0.1667, 0.4912], ["Si", 0.6667, 0.5, 0.4912], ["Si", 0.8333, 0.8333, 0.4912], ["Si", 0.6667, 1.0, 0.4912], ["Si", 0.8333, 0.3333, 0.4912], ["Si", 0.0, 0.6667, 0.4912], ["Si", 0.0, 0.1667, 0.4912], ["C", 0.1667, 0.6667, 0.4774], ["C", 0.3333, 0.0, 0.4774], ["C", 0.1667, 0.1667, 0.4774], ["C", 0.3333, 0.5, 0.4774], ["C", 0.5, 0.8333, 0.4774], ["C", 0.5, 0.3333, 0.4774], ["C", 0.6667, 0.6667, 0.4774], ["C", 0.8333, 0.0, 0.4774], ["C", 0.6667, 0.1667, 0.4774], ["C", 0.8333, 0.5, 0.4774], ["C", 0.0, 0.8333, 0.4774], ["C", 0.0, 0.3333, 0.4774], ["Si", 0.1667, 0.6667, 0.4359], ["Si", 0.3333, 0.0, 0.4359], ["Si", 0.1667, 0.1667, 0.4359], ["Si", 0.3333, 0.5, 0.4359], ["Si", 0.5, 0.8333, 0.4359], ["Si", 0.5, 0.3333, 0.4359], ["Si", 0.6667, 0.6667, 0.4359], ["Si", 0.8333, 0.0, 0.4359], ["Si", 0.6667, 0.1667, 0.4359], ["Si", 0.8333, 0.5, 0.4359], ["Si", 0.0, 0.8333, 0.4359], ["Si", 0.0, 0.3333, 0.4359], ["C", 1.0, 0.5, 0.4222], ["C", 0.1667, 0.8333, 0.4222], ["C", 0.0, 0.0, 0.4222], ["C", 0.1667, 0.3333, 0.4222], ["C", 0.3333, 0.6667, 0.4222], ["C", 0.3333, 0.1667, 0.4222], ["C", 0.5, 0.5, 0.4222], ["C", 0.6667, 0.8333, 0.4222], ["C", 0.5, 1.0, 0.4222], ["C", 0.6667, 0.3333, 0.4222], ["C", 0.8333, 0.6667, 0.4222], ["C", 0.8333, 0.1667, 0.4222], ["Si", 1.0, 0.5, 0.3806], ["Si", 0.1667, 0.8333, 0.3806], ["Si", 0.0, 0.0, 0.3806], ["Si", 0.1667, 0.3333, 0.3806], ["Si", 0.3333, 0.6667, 0.3806], ["Si", 0.3333, 0.1667, 0.3806], ["Si", 0.5, 0.5, 0.3806], ["Si", 0.6667, 0.8333, 0.3806], ["Si", 0.5, 1.0, 0.3806], ["Si", 0.6667, 0.3333, 0.3806], ["Si", 0.8333, 0.6667, 0.3806], ["Si", 0.8333, 0.1667, 0.3806], ["C", 0.1667, 0.6667, 0.3668], ["C", 0.3333, 0.0, 0.3668], ["C", 0.1667, 0.1667, 0.3668], ["C", 0.3333, 0.5, 0.3668], ["C", 0.5, 0.8333, 0.3668], ["C", 0.5, 0.3333, 0.3668], ["C", 0.6667, 0.6667, 0.3668], ["C", 0.8333, 0.0, 0.3668], ["C", 0.6667, 0.1667, 0.3668], ["C", 0.8333, 0.5, 0.3668], ["C", 0.0, 0.8333, 0.3668], ["C", 0.0, 0.3333, 0.3668], ["H", 0.1667, 0.6667, 0.3433], ["H", 0.3333, 0.0, 0.3433], ["H", 0.1667, 0.1667, 0.3433], ["H", 0.3333, 0.5, 0.3433], ["H", 0.5, 0.8333, 0.3433], ["H", 0.5, 0.3333, 0.3433], ["H", 0.6667, 0.6667, 0.3433], ["H", 0.8333, 0.0, 0.3433], ["H", 0.6667, 0.1667, 0.3433], ["H", 0.8333, 0.5, 0.3433], ["H", 0.0, 0.8333, 0.3433], ["H", 0.0, 0.3333, 0.3433], ["Si", 0.9972, 0.501, 0.9998], ["Si", 0.1653, 0.8351, 0.0014], ["Si", 0.9946, 0.999, 0.0006], ["Si", 0.1623, 0.335, 0.9994], ["Si", 0.3289, 0.6722, 0.9979], ["Si", 0.3285, 0.1667, 0.0008], ["Si", 0.4982, 0.5012, 0.0076], ["Si", 0.6637, 0.8348, 0.9991], ["Si", 0.4969, 0.0014, 0.9989], ["Si", 0.6651, 0.3329, 0.0005], ["Si", 0.8323, 0.6651, 0.0005], ["Si", 0.8312, 0.1679, 0.9991], ["C", 0.1641, 0.6669, 0.0141], ["C", 0.333, 0.0031, 0.0142], ["C", 0.1631, 0.1687, 0.0135], ["C", 0.3308, 0.503, 0.0124], ["C", 0.4964, 0.8343, 0.0128], ["C", 0.4974, 0.3332, 0.0142], ["C", 0.6657, 0.668, 0.0137], ["C", 0.8298, 0.0, 0.0138], ["C", 0.6636, 0.1663, 0.0136], ["C", 0.8304, 0.4988, 0.0142], ["C", 0.9965, 0.8335, 0.0144], ["C", 0.9986, 0.3348, 0.0136], ["Si", 0.1664, 0.6668, 0.0552], ["Si", 0.3336, 0.0004, 0.0554], ["Si", 0.1653, 0.1666, 0.0553], ["Si", 0.3322, 0.5008, 0.0556], ["Si", 0.4992, 0.8341, 0.0547], ["Si", 0.4998, 0.3327, 0.0563], ["Si", 0.6673, 0.6677, 0.056], ["Si", 0.8326, 0.0003, 0.0551], ["Si", 0.6664, 0.1662, 0.0551], ["Si", 0.8336, 0.4997, 0.0554], ["Si", 0.9995, 0.8333, 0.0555], ["Si", 0.9995, 0.3332, 0.0551], ["C", 0.1667, 0.5, 0.069], ["C", 0.3333, 0.8333, 0.069], ["C", 0.1667, 1.0, 0.069], ["C", 0.3333, 0.3333, 0.069], ["C", 0.5, 0.6667, 0.069], ["C", 0.5, 0.1667, 0.069], ["C", 0.6667, 0.5, 0.069], ["C", 0.8333, 0.8333, 0.069], ["C", 0.6667, 1.0, 0.069], ["C", 0.8333, 0.3333, 0.069], ["C", 0.0, 0.6667, 0.069], ["C", 0.0, 0.1667, 0.069], ["Si", 0.1667, 0.5, 0.1106], ["Si", 0.3333, 0.8333, 0.1106], ["Si", 0.1667, 1.0, 0.1106], ["Si", 0.3333, 0.3333, 0.1106], ["Si", 0.5, 0.6667, 0.1106], ["Si", 0.5, 0.1667, 0.1106], ["Si", 0.6667, 0.5, 0.1106], ["Si", 0.8333, 0.8333, 0.1106], ["Si", 0.6667, 1.0, 0.1106], ["Si", 0.8333, 0.3333, 0.1106], ["Si", 0.0, 0.6667, 0.1106], ["Si", 0.0, 0.1667, 0.1106], ["C", 0.1667, 0.6667, 0.1244], ["C", 0.3333, 0.0, 0.1244], ["C", 0.1667, 0.1667, 0.1244], ["C", 0.3333, 0.5, 0.1244], ["C", 0.5, 0.8333, 0.1244], ["C", 0.5, 0.3333, 0.1244], ["C", 0.6667, 0.6667, 0.1244], ["C", 0.8333, 0.0, 0.1244], ["C", 0.6667, 0.1667, 0.1244], ["C", 0.8333, 0.5, 0.1244], ["C", 0.0, 0.8333, 0.1244], ["C", 0.0, 0.3333, 0.1244], ["Si", 0.1667, 0.6667, 0.1659], ["Si", 0.3333, 0.0, 0.1659], ["Si", 0.1667, 0.1667, 0.1659], ["Si", 0.3333, 0.5, 0.1659], ["Si", 0.5, 0.8333, 0.1659], ["Si", 0.5, 0.3333, 0.1659], ["Si", 0.6667, 0.6667, 0.1659], ["Si", 0.8333, 0.0, 0.1659], ["Si", 0.6667, 0.1667, 0.1659], ["Si", 0.8333, 0.5, 0.1659], ["Si", 0.0, 0.8333, 0.1659], ["Si", 0.0, 0.3333, 0.1659], ["C", 1.0, 0.5, 0.1796], ["C", 0.1667, 0.8333, 0.1796], ["C", 0.0, 0.0, 0.1796], ["C", 0.1667, 0.3333, 0.1796], ["C", 0.3333, 0.6667, 0.1796], ["C", 0.3333, 0.1667, 0.1796], ["C", 0.5, 0.5, 0.1796], ["C", 0.6667, 0.8333, 0.1796], ["C", 0.5, 1.0, 0.1796], ["C", 0.6667, 0.3333, 0.1796], ["C", 0.8333, 0.6667, 0.1796], ["C", 0.8333, 0.1667, 0.1796], ["Si", 1.0, 0.5, 0.2212], ["Si", 0.1667, 0.8333, 0.2212], ["Si", 0.0, 0.0, 0.2212], ["Si", 0.1667, 0.3333, 0.2212], ["Si", 0.3333, 0.6667, 0.2212], ["Si", 0.3333, 0.1667, 0.2212], ["Si", 0.5, 0.5, 0.2212], ["Si", 0.6667, 0.8333, 0.2212], ["Si", 0.5, 1.0, 0.2212], ["Si", 0.6667, 0.3333, 0.2212], ["Si", 0.8333, 0.6667, 0.2212], ["Si", 0.8333, 0.1667, 0.2212], ["C", 0.1667, 0.6667, 0.235], ["C", 0.3333, 0.0, 0.235], ["C", 0.1667, 0.1667, 0.235], ["C", 0.3333, 0.5, 0.235], ["C", 0.5, 0.8333, 0.235], ["C", 0.5, 0.3333, 0.235], ["C", 0.6667, 0.6667, 0.235], ["C", 0.8333, 0.0, 0.235], ["C", 0.6667, 0.1667, 0.235], ["C", 0.8333, 0.5, 0.235], ["C", 0.0, 0.8333, 0.235], ["C", 0.0, 0.3333, 0.235], ["H", 0.1667, 0.6667, 0.2585], ["H", 0.3333, 0.0, 0.2585], ["H", 0.1667, 0.1667, 0.2585], ["H", 0.3333, 0.5, 0.2585], ["H", 0.5, 0.8333, 0.2585], ["H", 0.5, 0.3333, 0.2585], ["H", 0.6667, 0.6667, 0.2585], ["H", 0.8333, 0.0, 0.2585], ["H", 0.6667, 0.1667, 0.2585], ["H", 0.8333, 0.5, 0.2585], ["H", 0.0, 0.8333, 0.2585], ["H", 0.0, 0.3333, 0.2585], ["O", 0.7332, 0.0665, 0.7506], ["O", 0.5067, 0.8301, 0.7854], ["Mg", 0.002, 0.6383, 0.7654], ["O", 0.0353, 0.2543, 0.7141], ["Mg", 0.9917, 0.8294, 0.9468], ["O", 0.2335, 0.0205, 0.6965], ["O", 0.9002, 0.9284, 0.7008], ["Mg", 0.2755, 0.5427, 0.7837], ["O", 0.67, 0.3397, 0.6388], ["O", 0.3548, 0.4977, 0.7487], ["Mg", 0.872, 0.2552, 0.7689], ["O", 0.4216, 0.0269, 0.7481], ["O", 0.462, 0.1531, 0.9034], ["O", 0.1671, 0.3387, 0.6415], ["Mg", 0.057, 0.428, 0.8261], ["O", 0.4122, 0.0157, 0.8152], ["O", 0.6619, 0.7326, 0.7475], ["Y", 0.3847, 0.2061, 0.7262], ["O", 0.991, 0.4977, 0.964], ["Mg", 0.1853, 0.6736, 0.6581], ["Mg", 0.8419, 0.0679, 0.7132], ["O", 0.7905, 0.4878, 0.9037], ["O", 0.7925, 0.9832, 0.8969], ["Mg", 0.1616, 0.1697, 0.9485], ["Mg", 0.8364, 0.7499, 0.7265], ["O", 0.1015, 0.8044, 0.8005], ["Mg", 0.1753, 0.3058, 0.7467], ["O", 0.9377, 0.7871, 0.8502], ["O", 0.2157, 0.1565, 0.7645], ["Mg", 0.4943, 0.326, 0.6616], ["O", 0.4869, 0.8783, 0.9001], ["O", 0.1662, 0.8422, 0.9662], ["O", 0.2561, 0.6185, 0.8235], ["O", 0.6619, 0.8416, 0.636], ["Mg", 0.0148, 0.4329, 0.7142], ["O", 0.6537, 0.3332, 0.9648], ["O", 0.3101, 0.6672, 0.9624], ["Mg", 0.9918, 0.341, 0.6554], ["O", 0.0215, 0.8028, 0.7432], ["O", 0.1554, 0.6165, 0.6987], ["Mg", 0.7203, 0.9, 0.7733], ["O", 0.3331, 0.1592, 0.6398], ["O", 0.0022, 0.0007, 0.9644], ["O", 0.5247, 0.6847, 0.6863], ["Mg", 0.6294, 0.3241, 0.8854], ["O", 0.7801, 0.5919, 0.6955], ["Mg", 0.8153, 0.1083, 0.863], ["O", 0.0809, 0.3439, 0.7837], ["O", 0.5092, 0.0127, 0.6387], ["Mg", 0.5005, 0.7244, 0.822], ["O", 0.8387, 0.1774, 0.6368], ["Mg", 0.3709, 0.5077, 0.6641], ["Mg", 0.5579, 0.0392, 0.7807], ["Mg", 0.618, 0.8164, 0.8801], ["O", 0.5299, 0.3473, 0.7621], ["O", 0.8008, 0.591, 0.7837], ["O", 0.5093, 0.4932, 0.6386], ["Mg", 0.153, 0.9139, 0.8382], ["Y", 0.4532, 0.7048, 0.728], ["O", 0.1678, 0.5966, 0.9043], ["Mg", 0.5592, 0.544, 0.769], ["Y", 0.7629, 0.77, 0.667], ["O", 0.5549, 0.3413, 0.8443], ["O", 0.8776, 0.4247, 0.7457], ["Mg", 0.1491, 0.497, 0.9418], ["O", 0.8406, 0.6671, 0.6363], ["O", 0.6843, 0.03, 0.6883], ["O", 0.467, 0.6315, 0.8649], ["O", 0.8274, 0.166, 0.9639], ["Mg", 0.0675, 0.9446, 0.7746], ["O", 0.3991, 0.8789, 0.6931], ["Mg", 0.4885, 0.1756, 0.9445], ["Y", 0.2789, 0.8182, 0.9267], ["Mg", 0.2941, 0.6629, 0.8681], ["O", 0.9127, 0.9727, 0.7934], ["O", 0.6628, 0.8303, 0.964], ["O", 0.8644, 0.3664, 0.6835], ["Y", 0.6832, 0.9943, 0.9347], ["Y", 0.9888, 0.6464, 0.8815], ["Mg", 0.8444, 0.5154, 0.6584], ["O", 0.9262, 0.5008, 0.8379], ["Mg", 0.6905, 0.1814, 0.6621], ["O", 0.3305, 0.178, 0.9649], ["Mg", 0.7455, 0.4055, 0.7105], ["O", 0.4917, 0.0054, 0.9624], ["O", 0.1845, 0.8352, 0.6389], ["Mg", 0.0669, 0.1734, 0.8081], ["O", 0.0126, 0.5171, 0.637], ["Mg", 0.5295, 0.859, 0.6638], ["O", 0.3439, 0.6651, 0.6392], ["O", 0.6808, 0.8994, 0.8407], ["Mg", 0.7204, 0.3966, 0.7726], ["Mg", 0.8592, 0.8992, 0.8333], ["O", 0.2142, 0.6787, 0.7609], ["O", 0.6943, 0.1951, 0.8666], ["Mg", 0.485, 0.4797, 0.8452], ["Mg", 0.9132, 0.6577, 0.8182], ["O", 0.5647, 0.2312, 0.6963], ["Y", 0.393, 0.2037, 0.8021], ["O", 0.9822, 0.2298, 0.8399], ["O", 0.4624, 0.5313, 0.8063], ["Mg", 0.5589, 0.0513, 0.7154], ["O", 0.9887, 0.9879, 0.6392], ["O", 0.2433, 0.8274, 0.8646], ["O", 0.8337, 0.6607, 0.965], ["O", 0.0802, 0.8169, 0.9126], ["Mg", 0.2886, 0.8015, 0.7978], ["Mg", 0.3392, 0.995, 0.6618], ["Y", 0.1237, 0.1228, 0.6753], ["Y", 0.4645, 0.0217, 0.866], ["O", 0.1956, 0.1096, 0.8265], ["O", 0.1667, 0.3407, 0.9629], ["Mg", 0.7368, 0.3225, 0.8331], ["Mg", 0.8197, 0.49, 0.9449], ["O", 0.7112, 0.2393, 0.7947], ["Y", 0.2186, 0.8285, 0.7224], ["O", 0.3417, 0.3259, 0.6902]]}, "structure_after_r2scan": {"lattice_angstrom": [[9.228, 5.328, 0.0], [-9.228, 5.328, 0.0], [0.0, 0.0, 45.536]], "sites_fractional": [["Si", 0.0056, 0.5051, 0.6003], ["Si", 0.1699, 0.8333, 0.6023], ["Si", 0.9997, 0.9979, 0.603], ["Si", 0.1703, 0.3334, 0.6034], ["Si", 0.3387, 0.6664, 0.6021], ["Si", 0.3335, 0.1639, 0.6027], ["Si", 0.5057, 0.4998, 0.6025], ["Si", 0.6682, 0.8348, 0.6008], ["Si", 0.5035, 0.0021, 0.6017], ["Si", 0.6692, 0.333, 0.6018], ["Si", 0.8369, 0.6677, 0.6011], ["Si", 0.8352, 0.1654, 0.6008], ["C", 0.1724, 0.6686, 0.5878], ["C", 0.3354, 0.0003, 0.5882], ["C", 0.1679, 0.1666, 0.5893], ["C", 0.337, 0.4989, 0.589], ["C", 0.5011, 0.8343, 0.5879], ["C", 0.5014, 0.3317, 0.5887], ["C", 0.6691, 0.6669, 0.5879], ["C", 0.8358, 0.9998, 0.5876], ["C", 0.6691, 0.1675, 0.5877], ["C", 0.8356, 0.4997, 0.5878], ["C", 0.0036, 0.834, 0.5883], ["C", 0.0046, 0.3353, 0.5885], ["Si", 0.168, 0.6674, 0.5465], ["Si", 0.3335, 1.0, 0.5468], ["Si", 0.1668, 0.1667, 0.5473], ["Si", 0.3338, 0.4995, 0.5471], ["Si", 0.4997, 0.8335, 0.5466], ["Si", 0.5, 0.3327, 0.5469], ["Si", 0.6669, 0.6665, 0.5466], ["Si", 0.8339, 0.9998, 0.5465], ["Si", 0.6667, 0.1667, 0.5465], ["Si", 0.8334, 0.4996, 0.5464], ["Si", 0.0008, 0.8337, 0.5469], ["Si", 0.0012, 0.3336, 0.5467], ["C", 0.1667, 0.5, 0.5328], ["C", 0.3333, 0.8333, 0.5328], ["C", 0.1667, 1.0, 0.5328], ["C", 0.3333, 0.3333, 0.5328], ["C", 0.5, 0.6667, 0.5328], ["C", 0.5, 0.1667, 0.5328], ["C", 0.6667, 0.5, 0.5328], ["C", 0.8333, 0.8333, 0.5328], ["C", 0.6667, 1.0, 0.5328], ["C", 0.8333, 0.3333, 0.5328], ["C", 0.0, 0.6667, 0.5328], ["C", 0.0, 0.1667, 0.5328], ["Si", 0.1667, 0.5, 0.4912], ["Si", 0.3333, 0.8333, 0.4912], ["Si", 0.1667, 1.0, 0.4912], ["Si", 0.3333, 0.3333, 0.4912], ["Si", 0.5, 0.6667, 0.4912], ["Si", 0.5, 0.1667, 0.4912], ["Si", 0.6667, 0.5, 0.4912], ["Si", 0.8333, 0.8333, 0.4912], ["Si", 0.6667, 1.0, 0.4912], ["Si", 0.8333, 0.3333, 0.4912], ["Si", 0.0, 0.6667, 0.4912], ["Si", 0.0, 0.1667, 0.4912], ["C", 0.1667, 0.6667, 0.4774], ["C", 0.3333, 0.0, 0.4774], ["C", 0.1667, 0.1667, 0.4774], ["C", 0.3333, 0.5, 0.4774], ["C", 0.5, 0.8333, 0.4774], ["C", 0.5, 0.3333, 0.4774], ["C", 0.6667, 0.6667, 0.4774], ["C", 0.8333, 0.0, 0.4774], ["C", 0.6667, 0.1667, 0.4774], ["C", 0.8333, 0.5, 0.4774], ["C", 0.0, 0.8333, 0.4774], ["C", 0.0, 0.3333, 0.4774], ["Si", 0.1667, 0.6667, 0.4359], ["Si", 0.3333, 0.0, 0.4359], ["Si", 0.1667, 0.1667, 0.4359], ["Si", 0.3333, 0.5, 0.4359], ["Si", 0.5, 0.8333, 0.4359], ["Si", 0.5, 0.3333, 0.4359], ["Si", 0.6667, 0.6667, 0.4359], ["Si", 0.8333, 0.0, 0.4359], ["Si", 0.6667, 0.1667, 0.4359], ["Si", 0.8333, 0.5, 0.4359], ["Si", 0.0, 0.8333, 0.4359], ["Si", 0.0, 0.3333, 0.4359], ["C", 1.0, 0.5, 0.4222], ["C", 0.1667, 0.8333, 0.4222], ["C", 0.0, 0.0, 0.4222], ["C", 0.1667, 0.3333, 0.4222], ["C", 0.3333, 0.6667, 0.4222], ["C", 0.3333, 0.1667, 0.4222], ["C", 0.5, 0.5, 0.4222], ["C", 0.6667, 0.8333, 0.4222], ["C", 0.5, 1.0, 0.4222], ["C", 0.6667, 0.3333, 0.4222], ["C", 0.8333, 0.6667, 0.4222], ["C", 0.8333, 0.1667, 0.4222], ["Si", 1.0, 0.5, 0.3806], ["Si", 0.1667, 0.8333, 0.3806], ["Si", 0.0, 0.0, 0.3806], ["Si", 0.1667, 0.3333, 0.3806], ["Si", 0.3333, 0.6667, 0.3806], ["Si", 0.3333, 0.1667, 0.3806], ["Si", 0.5, 0.5, 0.3806], ["Si", 0.6667, 0.8333, 0.3806], ["Si", 0.5, 1.0, 0.3806], ["Si", 0.6667, 0.3333, 0.3806], ["Si", 0.8333, 0.6667, 0.3806], ["Si", 0.8333, 0.1667, 0.3806], ["C", 0.1667, 0.6667, 0.3668], ["C", 0.3333, 0.0, 0.3668], ["C", 0.1667, 0.1667, 0.3668], ["C", 0.3333, 0.5, 0.3668], ["C", 0.5, 0.8333, 0.3668], ["C", 0.5, 0.3333, 0.3668], ["C", 0.6667, 0.6667, 0.3668], ["C", 0.8333, 0.0, 0.3668], ["C", 0.6667, 0.1667, 0.3668], ["C", 0.8333, 0.5, 0.3668], ["C", 0.0, 0.8333, 0.3668], ["C", 0.0, 0.3333, 0.3668], ["H", 0.1667, 0.6667, 0.3433], ["H", 0.3333, 0.0, 0.3433], ["H", 0.1667, 0.1667, 0.3433], ["H", 0.3333, 0.5, 0.3433], ["H", 0.5, 0.8333, 0.3433], ["H", 0.5, 0.3333, 0.3433], ["H", 0.6667, 0.6667, 0.3433], ["H", 0.8333, 0.0, 0.3433], ["H", 0.6667, 0.1667, 0.3433], ["H", 0.8333, 0.5, 0.3433], ["H", 0.0, 0.8333, 0.3433], ["H", 0.0, 0.3333, 0.3433], ["Si", 0.9964, 0.4989, 0.9996], ["Si", 0.1654, 0.8336, 0.0006], ["Si", 0.9934, 0.9954, 0.9999], ["Si", 0.1618, 0.3325, 0.9995], ["Si", 0.3283, 0.6694, 0.9979], ["Si", 0.3282, 0.1647, 0.0004], ["Si", 0.4977, 0.4996, 0.0074], ["Si", 0.6623, 0.8318, 0.9989], ["Si", 0.4964, 0.9978, 0.9988], ["Si", 0.6638, 0.3305, 0.0002], ["Si", 0.8312, 0.6628, 0.9999], ["Si", 0.8302, 0.1651, 0.9983], ["C", 0.1634, 0.6654, 0.0139], ["C", 0.3327, 0.0011, 0.0139], ["C", 0.1623, 0.1657, 0.0132], ["C", 0.3302, 0.5009, 0.0126], ["C", 0.4959, 0.8316, 0.0129], ["C", 0.4965, 0.3314, 0.0141], ["C", 0.6654, 0.6662, 0.0136], ["C", 0.8295, 0.998, 0.0134], ["C", 0.6633, 0.1643, 0.0133], ["C", 0.8295, 0.4969, 0.0139], ["C", 0.9962, 0.8311, 0.014], ["C", 0.9974, 0.3324, 0.0133], ["Si", 0.1662, 0.6667, 0.055], ["Si", 0.3334, 0.0, 0.0551], ["Si", 0.165, 0.1659, 0.055], ["Si", 0.3322, 0.5005, 0.0557], ["Si", 0.499, 0.8336, 0.0546], ["Si", 0.4996, 0.3324, 0.0562], ["Si", 0.6673, 0.6673, 0.0559], ["Si", 0.8325, 1.0, 0.0547], ["Si", 0.6665, 0.1659, 0.0548], ["Si", 0.8334, 0.4993, 0.0552], ["Si", 0.9993, 0.8327, 0.0552], ["Si", 0.999, 0.3325, 0.0548], ["C", 0.1667, 0.5, 0.069], ["C", 0.3333, 0.8333, 0.069], ["C", 0.1667, 1.0, 0.069], ["C", 0.3333, 0.3333, 0.069], ["C", 0.5, 0.6667, 0.069], ["C", 0.5, 0.1667, 0.069], ["C", 0.6667, 0.5, 0.069], ["C", 0.8333, 0.8333, 0.069], ["C", 0.6667, 1.0, 0.069], ["C", 0.8333, 0.3333, 0.069], ["C", 0.0, 0.6667, 0.069], ["C", 0.0, 0.1667, 0.069], ["Si", 0.1667, 0.5, 0.1106], ["Si", 0.3333, 0.8333, 0.1106], ["Si", 0.1667, 1.0, 0.1106], ["Si", 0.3333, 0.3333, 0.1106], ["Si", 0.5, 0.6667, 0.1106], ["Si", 0.5, 0.1667, 0.1106], ["Si", 0.6667, 0.5, 0.1106], ["Si", 0.8333, 0.8333, 0.1106], ["Si", 0.6667, 1.0, 0.1106], ["Si", 0.8333, 0.3333, 0.1106], ["Si", 0.0, 0.6667, 0.1106], ["Si", 0.0, 0.1667, 0.1106], ["C", 0.1667, 0.6667, 0.1244], ["C", 0.3333, 0.0, 0.1244], ["C", 0.1667, 0.1667, 0.1244], ["C", 0.3333, 0.5, 0.1244], ["C", 0.5, 0.8333, 0.1244], ["C", 0.5, 0.3333, 0.1244], ["C", 0.6667, 0.6667, 0.1244], ["C", 0.8333, 0.0, 0.1244], ["C", 0.6667, 0.1667, 0.1244], ["C", 0.8333, 0.5, 0.1244], ["C", 0.0, 0.8333, 0.1244], ["C", 0.0, 0.3333, 0.1244], ["Si", 0.1667, 0.6667, 0.1659], ["Si", 0.3333, 0.0, 0.1659], ["Si", 0.1667, 0.1667, 0.1659], ["Si", 0.3333, 0.5, 0.1659], ["Si", 0.5, 0.8333, 0.1659], ["Si", 0.5, 0.3333, 0.1659], ["Si", 0.6667, 0.6667, 0.1659], ["Si", 0.8333, 0.0, 0.1659], ["Si", 0.6667, 0.1667, 0.1659], ["Si", 0.8333, 0.5, 0.1659], ["Si", 0.0, 0.8333, 0.1659], ["Si", 0.0, 0.3333, 0.1659], ["C", 1.0, 0.5, 0.1796], ["C", 0.1667, 0.8333, 0.1796], ["C", 0.0, 0.0, 0.1796], ["C", 0.1667, 0.3333, 0.1796], ["C", 0.3333, 0.6667, 0.1796], ["C", 0.3333, 0.1667, 0.1796], ["C", 0.5, 0.5, 0.1796], ["C", 0.6667, 0.8333, 0.1796], ["C", 0.5, 1.0, 0.1796], ["C", 0.6667, 0.3333, 0.1796], ["C", 0.8333, 0.6667, 0.1796], ["C", 0.8333, 0.1667, 0.1796], ["Si", 1.0, 0.5, 0.2212], ["Si", 0.1667, 0.8333, 0.2212], ["Si", 0.0, 0.0, 0.2212], ["Si", 0.1667, 0.3333, 0.2212], ["Si", 0.3333, 0.6667, 0.2212], ["Si", 0.3333, 0.1667, 0.2212], ["Si", 0.5, 0.5, 0.2212], ["Si", 0.6667, 0.8333, 0.2212], ["Si", 0.5, 1.0, 0.2212], ["Si", 0.6667, 0.3333, 0.2212], ["Si", 0.8333, 0.6667, 0.2212], ["Si", 0.8333, 0.1667, 0.2212], ["C", 0.1667, 0.6667, 0.235], ["C", 0.3333, 0.0, 0.235], ["C", 0.1667, 0.1667, 0.235], ["C", 0.3333, 0.5, 0.235], ["C", 0.5, 0.8333, 0.235], ["C", 0.5, 0.3333, 0.235], ["C", 0.6667, 0.6667, 0.235], ["C", 0.8333, 0.0, 0.235], ["C", 0.6667, 0.1667, 0.235], ["C", 0.8333, 0.5, 0.235], ["C", 0.0, 0.8333, 0.235], ["C", 0.0, 0.3333, 0.235], ["H", 0.1667, 0.6667, 0.2585], ["H", 0.3333, 0.0, 0.2585], ["H", 0.1667, 0.1667, 0.2585], ["H", 0.3333, 0.5, 0.2585], ["H", 0.5, 0.8333, 0.2585], ["H", 0.5, 0.3333, 0.2585], ["H", 0.6667, 0.6667, 0.2585], ["H", 0.8333, 0.0, 0.2585], ["H", 0.6667, 0.1667, 0.2585], ["H", 0.8333, 0.5, 0.2585], ["H", 0.0, 0.8333, 0.2585], ["H", 0.0, 0.3333, 0.2585], ["O", 0.7433, 0.035, 0.7529], ["O", 0.5107, 0.7935, 0.7855], ["Mg", 0.0093, 0.6092, 0.7653], ["O", 0.0305, 0.2267, 0.7158], ["Mg", 0.992, 0.823, 0.9457], ["O", 0.2306, 0.0114, 0.6975], ["O", 0.8872, 0.901, 0.7004], ["Mg", 0.2855, 0.5058, 0.7863], ["O", 0.6707, 0.3347, 0.6385], ["O", 0.3528, 0.4549, 0.75], ["Mg", 0.8769, 0.2255, 0.7694], ["O", 0.4238, 0.9983, 0.7474], ["O", 0.4668, 0.1229, 0.9042], ["O", 0.1688, 0.3382, 0.6407], ["Mg", 0.0638, 0.3962, 0.8285], ["O", 0.4182, 0.981, 0.8143], ["O", 0.6642, 0.6986, 0.7481], ["Y", 0.3838, 0.2012, 0.7252], ["O", 0.9898, 0.4947, 0.9638], ["Mg", 0.1926, 0.677, 0.6592], ["Mg", 0.8314, 0.0412, 0.7135], ["O", 0.7906, 0.4629, 0.9035], ["O", 0.7924, 0.9555, 0.8992], ["Mg", 0.1596, 0.1662, 0.9491], ["Mg", 0.8393, 0.7279, 0.7256], ["O", 0.1034, 0.7676, 0.8002], ["Mg", 0.1658, 0.2709, 0.749], ["O", 0.9392, 0.7528, 0.85], ["O", 0.216, 0.1246, 0.7646], ["Mg", 0.4951, 0.3222, 0.6608], ["O", 0.4818, 0.8456, 0.8986], ["O", 0.168, 0.8416, 0.9654], ["O", 0.2637, 0.5888, 0.8252], ["O", 0.6607, 0.8336, 0.6362], ["Mg", 0.0166, 0.4091, 0.7138], ["O", 0.6507, 0.3288, 0.9645], ["O", 0.3095, 0.6617, 0.9624], ["Mg", 0.9931, 0.3397, 0.6535], ["O", 0.0203, 0.7716, 0.7432], ["O", 0.1542, 0.5962, 0.6987], ["Mg", 0.7265, 0.867, 0.7739], ["O", 0.3332, 0.1568, 0.6392], ["O", 0.0015, 0.9943, 0.9637], ["O", 0.5109, 0.6711, 0.6876], ["Mg", 0.6352, 0.2932, 0.8861], ["O", 0.7711, 0.567, 0.6954], ["Mg", 0.8189, 0.0759, 0.8644], ["O", 0.0827, 0.3115, 0.786], ["O", 0.5098, 0.01, 0.638], ["Mg", 0.5041, 0.6938, 0.8236], ["O", 0.8384, 0.1733, 0.6362], ["Mg", 0.3621, 0.4975, 0.6637], ["Mg", 0.5642, 0.0054, 0.7794], ["Mg", 0.621, 0.7855, 0.8824], ["O", 0.5367, 0.3181, 0.7621], ["O", 0.7974, 0.5576, 0.7849], ["O", 0.5102, 0.4935, 0.6387], ["Mg", 0.1524, 0.8797, 0.838], ["Y", 0.4489, 0.6669, 0.7321], ["O", 0.1682, 0.5771, 0.9046], ["Mg", 0.5823, 0.519, 0.772], ["Y", 0.7389, 0.7415, 0.668], ["O", 0.5584, 0.306, 0.8446], ["O", 0.8816, 0.3978, 0.7461], ["Mg", 0.1473, 0.4889, 0.9429], ["O", 0.8365, 0.6606, 0.6367], ["O", 0.6761, 0.0144, 0.6884], ["O", 0.4734, 0.5992, 0.8664], ["O", 0.8249, 0.1599, 0.963], ["Mg", 0.0695, 0.9123, 0.7754], ["O", 0.3786, 0.8672, 0.6878], ["Mg", 0.4874, 0.1662, 0.945], ["Y", 0.2789, 0.8074, 0.9265], ["Mg", 0.3069, 0.6444, 0.8708], ["O", 0.9159, 0.938, 0.7948], ["O", 0.6585, 0.8233, 0.9638], ["O", 0.8656, 0.3526, 0.6833], ["Y", 0.6798, 0.9849, 0.9343], ["Y", 0.9925, 0.6169, 0.8819], ["Mg", 0.8447, 0.5077, 0.6584], ["O", 0.9303, 0.4675, 0.8382], ["Mg", 0.6899, 0.1707, 0.6615], ["O", 0.3308, 0.1752, 0.9642], ["Mg", 0.7453, 0.3845, 0.7107], ["O", 0.491, 0.9972, 0.9623], ["O", 0.1813, 0.8308, 0.6381], ["Mg", 0.0693, 0.1386, 0.81], ["O", 0.0145, 0.5173, 0.6368], ["Mg", 0.5202, 0.8459, 0.6628], ["O", 0.3442, 0.6626, 0.6385], ["O", 0.6841, 0.8666, 0.8424], ["Mg", 0.7254, 0.3643, 0.7733], ["Mg", 0.8597, 0.8644, 0.8344], ["O", 0.224, 0.6494, 0.7605], ["O", 0.6984, 0.1628, 0.8674], ["Mg", 0.4936, 0.4487, 0.8462], ["Mg", 0.9159, 0.6229, 0.8184], ["O", 0.5605, 0.2175, 0.6955], ["Y", 0.3966, 0.1667, 0.8004], ["O", 0.9901, 0.197, 0.8422], ["O", 0.4705, 0.5033, 0.8074], ["Mg", 0.5383, 0.0295, 0.7117], ["O", 0.995, 0.9931, 0.6386], ["O", 0.2457, 0.8022, 0.8646], ["O", 0.832, 0.6569, 0.9643], ["O", 0.0737, 0.7905, 0.9122], ["Mg", 0.293, 0.7672, 0.7982], ["Mg", 0.3345, 0.991, 0.6606], ["Y", 0.1195, 0.1112, 0.6757], ["Y", 0.4656, 0.9954, 0.865], ["O", 0.2011, 0.0745, 0.8257], ["O", 0.1667, 0.3367, 0.9631], ["Mg", 0.7408, 0.2893, 0.8337], ["Mg", 0.8177, 0.4844, 0.9449], ["O", 0.7152, 0.2073, 0.7951], ["Y", 0.2221, 0.8115, 0.7226], ["O", 0.3407, 0.3167, 0.6892]]}, "definitions": "The barrier for holes is the channel's valence edge less the insulator's, and that for electrons is the insulator's conduction edge less the channel's. By our own rule, the glass's valence edge passes over one filled level for every 20 anions, which in oxides usually puts it 0.2 to 0.7 eV under the highest, and with nitrogen can put it further. Its conduction edge passes over up to as many empty levels that are spread over fewer than ten atoms.", "run_times": ["r²SCAN and HSE06 on the channel's crystal (8 atoms): 8 s on 16 vCPUs (Intel Xeon).", "melt, quench and vibrations of the glass with PET-MAD, 6 runs (126 atoms): 1,035 to 3,420 s each on 4 vCPUs (AMD EPYC, Intel Xeon).", "r²SCAN relaxation of the glass in the DFT code, 6 runs (126 atoms): 81 to 481 s each on 16 vCPUs (AMD EPYC, Intel Xeon).", "levels of the glass in the DFT code, once with HSE06 and twice with dielectric-dependent PBE0, 6 runs (126 atoms): 301 to 694 s each on 16 vCPUs (AMD EPYC, Intel Xeon).", "melt and quench of the insulator on the channel with PET-MAD, 10 runs (285 atoms): 640 to 1,549 s each on 16 vCPUs (AMD EPYC, Intel Xeon).", "r²SCAN relaxation of the stack in the DFT code, 10 runs (381 atoms): 188 to 906 s each on 16 vCPUs (Intel Xeon)."]}